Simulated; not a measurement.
{"formula": "CaYAg10", "space_group": "Pmmm", "property": "electric field gradients and quadrupole couplings", "method": {"name": "r²SCAN", "program": "dft", "known_error": "In our tests on 74 crystals, 83 quadrupole couplings of various elements lay typically 10% from the measured ones, and within 25% four times in five, though small ones can be far off."}, "notes": ["The gradients are for atoms at rest. Vzz is the tensor's principal value of largest size. A coupling is the size of eQVzz/h, for the isotope's tabulated quadrupole moment Q (Stone, IAEA, INDC(NDS)-0833, 2021). A site's number counts its element's sites in the structure's order."], "caution": "Some of these results are doubtful; see the notes after them.", "structure": {"cell": {"a": 4.64, "b": 5.543, "c": 9.571}, "sites": [["Ca", "1a", 0, 0, 0], ["Y", "1g", 0, 0.5, 0.5], ["Ag", "1d", 0.5, 0, 0.5], ["Ag", "1f", 0.5, 0.5, 0], ["Ag", "2q", 0, 0, 0.335], ["Ag", "2r", 0, 0.5, 0.1696], ["Ag", "4v", 0.5, 0.2526, 0.2535]], "relaxed_in": "r²SCAN", "starting_structure": "a guess, made by putting other elements into a known structure and scaling its cell"}, "values": {"sites": {"Ca": {"Vzz_1e21_V_per_m2": 2.24, "asymmetry": 0.09, "Vzz_axis": "along a", "isotope": "43Ca", "quadrupole_coupling_size_MHz": 2.21, "highest_NQR_line_MHz": 0.474}, "Y": {"Vzz_1e21_V_per_m2": 6.13, "asymmetry": 0.19}, "Ag1": {"Vzz_1e21_V_per_m2": 7.29, "asymmetry": 0.67}, "Ag2": {"Vzz_1e21_V_per_m2": 7.57, "asymmetry": 0.75}, "Ag3": {"Vzz_1e21_V_per_m2": -6.73, "asymmetry": 0.11}, "Ag4": {"Vzz_1e21_V_per_m2": -7.06, "asymmetry": 0.25}, "Ag5": {"Vzz_1e21_V_per_m2": 7.74, "asymmetry": 0.6}}}, "ground_state": {"method": "r²SCAN", "program": "dft", "energy_above_hull_meV_per_atom": 51, "magnetic_order": "none"}, "notes_on_the_results": {"notes": ["At Y, Ag1, Ag2, Ag3, Ag4 and Ag5, a coarser mesh of k-points may change the gradient by up to a quarter, or by 0.04 × 10²¹ V/m² where it is small."]}, "run_times": {"this_property": ["r²SCAN single point with electric field gradients, 2 runs (12 atoms): 9 s (378 k-points) and 39 s (792 k-points) on 16 vCPUs."]}}